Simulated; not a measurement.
{"formula": "Na5ReO6", "space_group": "C2/m", "property": "effective masses", "method": {"name": "r²SCAN without spin–orbit coupling or phonons, as the bare bands' conductivity masses, averaged over each edge's carriers at 300 K", "program": "The DFT code and BoltzTraP2 26.3.1", "known_error": "We have no test on bands as narrow as its holes', whose masses depend strongly on the functional, and whose real carriers often hop as small polarons, while in our tests the electrons' masses of 12 semiconductors were 8% off HSE06's."}, "notes": ["A carrier's mass is the harmonic mean over directions.", "The distance to the next band is the least at one k-point, among the states within 0.1 eV of the edge.", "Spin–orbit coupling on its heavy atoms can change the masses markedly.", "Coordinates of k are in the reciprocal axes of the conventional cell.", "The remaining notes are on the crystal's structure and ground state.", "The gap in r²SCAN is typically 20 to 30% too narrow, by our tests."], "structure": {"cell": {"a": 5.639, "b": 9.668, "c": 5.564, "beta": 110.62}, "sites": [["Na", "2a", 0, 0, 0], ["Na", "4g", 0, 0.3271, 0], ["Na", "4h", 0, 0.1662, 0.5], ["Re", "2d", 0, 0.5, 0.5], ["O", "4i", 0.2968, 0, 0.7045], ["O", "8j", 0.2088, 0.3613, 0.7136]], "relaxed_in": "r²SCAN", "starting_structure": "a calculated one from the Materials Project"}, "values": {"electron_mass_mₑ": 2.1, "electron_masses_by_direction_mₑ": {"at 2° from the normal to the bc plane": 1.8, "along b": 1.9, "at 2° from c": 2.9}, "electron_density_of_states_mass_mₑ": 3.5, "effective_density_of_conduction_states_at_300_K_per_cm3": 1.7e+20, "conduction_bottom_at": "zone-boundary point k = (0.5, 0.5, −0.5)", "distance_to_the_next_conduction_band_eV": 0.14, "hole_mass_mₑ": 16, "hole_masses_by_direction_mₑ": {"at 2° from c": 11, "at 2° from the normal to the bc plane": 17, "along b": 28}, "hole_density_of_states_mass_mₑ": 27, "effective_density_of_valence_states_at_300_K_per_cm3": 3.6e+21, "valence_top_at": "zone-boundary point k = (0.5, 0.5, −0.5)", "distance_to_the_next_valence_band_eV": 0.0}, "ground_state": {"method": "r²SCAN", "program": "dft", "energy_above_hull_meV_per_atom": 0, "magnetic_order": "none"}, "run_times": {"this_property": ["r²SCAN single point with band energies, 2 runs (12 atoms, 4×4×4 k-mesh): 6 s (bands at 1 k-point) and 14 s (bands at 109 k-points) on 4 vCPUs (AMD EPYC).", "r²SCAN single point with band energies, 4 runs (12 atoms, 4×4×4 k-mesh): from 5 s (bands at 219 k-points) to 8 s (bands at 320 k-points) on 16 vCPUs (AMD EPYC), summing to 25 s.", "BoltzTraP2, band interpolation and Boltzmann transport (12 atoms, 9 bands, 582 irreducible k-points): 10 s on 4 vCPUs (Intel Xeon).", "Together these used 8.7 vCPU-minutes."]}}